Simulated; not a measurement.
{"formula": "Sr3ScP3", "space_group": "P2_1/c", "property": "point defect", "of": {"defect": "interstitial P"}, "method": {"name": "r²SCAN+rVV10 supercell at one k-point, searched from several starting structures in PBEsol, corrected for its size, and set against HSE06's band edges", "program": "VASP 6.6.1, with our DFT code for the band edges and the permittivity, and pydefect 0.10.1 for the correction"}, "notes": ["Charges from +5 to −3 were calculated, in a supercell of 56 atoms whose images lie 11.6 Å apart. There, at one mean-value k-point, away from Γ, VASP relaxed 29 defect structures with PBEsol, and then, with r²SCAN+rVV10, the best at each charge that the defect held. A relaxation stops, often at its first step in the second functional, once it is predicted to gain under 4 meV more in the first or 8 meV in the second, and that gain is counted. One that runs out of steps may have up to 50 meV left. The size correction (after Kumagai and Oba) uses a static permittivity of 13.9 to 14.9 by axis.", "The remaining notes are on the crystal's structure and ground state.", "The gap in r²SCAN+rVV10 is typically 20 to 30% too narrow, by our tests."], "caution": "Some of these results are doubtful; see the notes after them.", "structure": {"cell": {"a": 8.717, "b": 7.664, "c": 12.157, "beta": 96.72}, "sites": [["Sr", "4e", 0.0901, 0.1666, 0.1269], ["Sr", "4e", 0.3125, 0.7356, 0.79], ["Sr", "4e", 0.4008, 0.2336, 0.9201], ["Sc", "4e", 0.1716, 0.5882, 0.0486], ["P", "4e", 0.0842, 0.0584, 0.3644], ["P", "4e", 0.2584, 0.6068, 0.5131], ["P", "4e", 0.3805, 0.0766, 0.6636]], "relaxed_in": "r²SCAN+rVV10", "starting_structure": "a calculated one from the Alexandria database"}, "values": {"host_band_gap_eV": 2.35, "stable_charges": [4, 3, 1, -1], "further_charges_may_be_stable": true, "transition_levels": [{"charges": "+4/+3", "above_valence_band_eV": 0.06, "below_conduction_band_eV": 2.29}, {"charges": "+3/+1", "above_valence_band_eV": 0.41, "below_conduction_band_eV": 1.94}, {"charges": "+1/-1", "above_valence_band_eV": 0.9, "below_conduction_band_eV": 1.45}], "formation_energy_with_fermi_level_at_valence_band_top_eV": {"+5": 0.71, "+4": 0.36, "+3": 0.42, "+2": 0.84, "+1": 1.23, "-1": 3.03}, "formation_energy_with_fermi_level_in_mid_gap_eV": 1.85, "growth_for_these_energies": {"favours_the_defect": "most", "chemical_potentials_from_elements_at_0_K_eV": {"P": -1.69}, "in_equilibrium_with": ["the phases into which the crystal would decompose, in its place", "solid Sr₃P₂ from the Materials Project", "solid Sr₅P₄ (structure by analogy)"]}, "opposite_growth": {"chemical_potentials_from_elements_at_0_K_eV": {"P": -2.57}, "in_equilibrium_with": ["the phases into which the crystal would decompose, in its place", "solid Sr₃P₂ from the Materials Project", "solid Sr₅P₃ (structure by analogy)"], "adds_to_formation_energy_eV": 0.88}, "unpaired_electrons": {"+4": 1, "+3": 0, "+1": 0, "-1": 0}, "capture_of_a_carrier": {"charge_before": 3, "captures": "electron", "zero_phonon_line_eV": 1.93, "relaxation_energy_eV": 0.65, "mean_phonon_energy_meV": 25, "huang_rhys_factor": 25.9, "classical_barrier_to_nonradiative_capture_eV": 0.63, "emission_peak_if_radiative_eV": 1.28, "emission_width_at_300_K_eV": 0.45}}, "ground_state": {"method": "r²SCAN+rVV10", "program": "our DFT code", "energy_above_hull_meV_per_atom": 33, "magnetic_order": "none"}, "notes_on_the_results": {"notes": ["Aligned by the mean electrostatic potential, HSE06's valence-band top lies 0.25 eV below r²SCAN+rVV10's, and its conduction-band bottom 0.22 eV above r²SCAN+rVV10's, whose gap is 1.89 eV with the supercell's settings. Unless it is said below, a deep level stays put while those edges move, so its depth changes by that edge's shift.", "The level (+3/+1) takes more than one electron at once, but there the charge +2 lies 0.01 eV higher, so near that a negative U isn't shown. The level (+1/−1) is where those two charges cross, but the charge 0 may be stable between them, since the search for a trapped hole found only one that has at most a quarter of its orbital on any one atom, and whose depth this method can't give. Such a carrier can still be a small polaron that one atom shares with its neighbours. By r²SCAN or r²SCAN+rVV10, with the self-interaction taken out, most that we examined had over two thirds of their orbital on seven atoms. The charge of +1 may not be stable at all, since the state at a charge of 0 may lie lower.", "At a charge of −1, it has 1 P at 2.17 Å and 1 Sc at 2.54 Å. At a charge of +1, it has 2 P at 2.23 Å and 1 Sc at 2.70 Å. At a charge of +3, it has 3 P at 2.22 to 2.25 Å. At a charge of +4, with one unpaired electron and 54% of the atoms' spin on three P, it has 3 P at 2.16 to 2.19 Å.", "These energies put the crystal 13 meV per atom above its competing phases of other formulas, which is within the functional's error, so it is taken as level with them, which narrows the chemical potentials' range or fixes them. From its element at 0 K, whatever else that would form, it costs 1.69 eV less.", "At a charge of +3 the defect can capture an electron from the conduction-band bottom, which frees 1.93 eV. The atoms then move, by 4.1 amu^½ Å in mass-weighted distance, and give 0.65 eV to phonons, so the emission peaks at 1.28 eV. Of that relaxation, 0.15 eV is the correction for the cell's size, mostly for the ions' polarisation beyond it. The motion and its forces are only those within the cell. By the forces that set off that motion, the phonons' mean energy is 25 meV, and so the Huang–Rhys factor is 26. That makes the band 0.30 eV wide at half its height in the cold, and 0.45 eV at 300 K. The two states' parabolas cross 0.63 eV up, which is the classical barrier to capture without light. Any error in HSE06's gap passes into these energies. This capture is at the level (+3/+2), 0.42 eV above the valence-band top and 1.93 eV below the conduction-band bottom. That isn't among the levels above, since the state at a charge of +2 misses being stable by 0.01 eV where it comes nearest. In that state, with one unpaired electron and 64% of the atoms' spin on four P, it has 3 P at 2.34 to 2.38 Å. Stiff modes rule the phonons' mean energy, so the Huang–Rhys factor is a lower bound. In our tests in GaN, this method's emission peaks were 0.15 to 0.9 eV too low.", "That near the valence-band top, and at so high a charge, (+4/+3) may not lie in the gap at all, given the error of the correction for the cell's size.", "These further numbers aren't settled. A state at a charge of 0 isn't counted, since a carrier might trap itself more deeply. If it is counted, then by r²SCAN+rVV10's own states, at +5, +4, +3, +2, +1, 0 and −1, the metastable (0/−1) lies 0.80 eV above the valence-band top. At a charge of 0 the search for a trapped hole found one that is bound by 0.88 eV, but only 22% of it lies on its leading atom. The distortion that traps the hole costs 0.37 eV, so that its light would peak at 1.10 eV.", "At a charge of +5, where it isn't stable, the last carriers may be the band's own, which only so small a cell holds near the defect. The size correction reaches 3.4 eV, so the energy at a charge of +5 and +4 is less sure. The level (+4/+3) lies inside r²SCAN's own valence band, and would leave the gap if it moved with that edge to HSE06's. Each charge's spin was chosen at a k-point that splits degenerate levels, and in PBEsol unless another came close there, so a higher one may be the true one. Only its likeliest places were calculated, so a lower one may have been missed. Only the nearest neighbours are listed, so longer bonds may be left out.", "The remaining notes are on the crystal's structure and ground state.", "The crystal lies 33 meV per atom above another structure of this formula, one built by analogy with a form of Sr₃InP₃, in space group Pnma."], "on_the_method": {"known_error": "This sort of defect wasn't checked systematically, but donors' levels deeper than 0.1 eV were 0.4 eV from measured ones on average, and anion vacancies' 0.6 eV; formation energies were 0.5 eV off for Schottky and Frenkel pairs, nearly all in halides, and a like calculation of neutral oxygen vacancies was 0.8 eV off."}}, "run_times": {"this_property": ["Our DFT code, r²SCAN single point (28 atoms, 18 k-points): 25 s on 4 vCPUs (Intel Xeon).", "Our DFT code, r²SCAN single point (28 atoms, 48 k-points): 15 s on 16 vCPUs (AMD EPYC).", "Our DFT code, r²SCAN single point with band energies, 4 runs (28 atoms): from 14 s (18 k-points, bands at 24 k-points) to 28 s (18 k-points, bands at 58 k-points) on 16 vCPUs, summing to 77 s.", "Our DFT code, HSE06 single point with band energies (28 atoms, 12 k-points, bands at 3 k-points): 4.4 min on 32 vCPUs (Intel Xeon).", "Our DFT code, r²SCAN DFPT Γ-point phonons, permittivity and Born charges with their ground state (28 atoms, 18 k-points, further k-points of its own for the field's response): 5.0 min on 16 vCPUs (Intel Xeon).", "pydefect, finite-size charge corrections, 40 runs: 1 to 5 s each on 4 vCPUs, summing to 91 s.", "Its runs, timed or not, include those on the perfect crystal, and any on an element, but not those behind its hull of competing phases."]}}